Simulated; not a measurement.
{"formula": "K3VMo3O13·2H2O", "space_group": "C2/m", "property": "relaxed structure and formation energy", "method": {"name": "r²SCAN", "program": "dft", "known_error": "On oxides and halides in our tests, it missed measured formation enthalpies by 0.07 eV per atom and volumes by 1% on average. Its competing phases and elements may have used any of our builds. Put on one zero, their energies agreed within 0.13 meV per atom in nine of ten, but about one magnetic run in fifty ended in another state."}, "notes": ["The hull is built from a list of measured and predicted phases of these elements, in the same method. Most of those were relaxed by a learned potential and then loosely by DFT, which in a few left the potential's cell as it was.", "In our tests the cohesive energies of 22 transition metals missed by 0.4 eV per atom on average, and a compound carries its elements' errors in proportion.", "A label such as K1 counts that element's sites, in the structure's order.", "The formation energy is relative to bcc K, bcc V, bcc Mo, O₂ molecules and H₂ molecules.", "Our list of phases has no other structure of this formula, so none was compared.", "In a chromate or an alkali metal's vanadate, the gap in r²SCAN can be too wide, as four were by 15 to 23% in our tests."], "values": {"formation_energy_eV_per_atom": -2.001, "energy_above_hull_meV_per_atom": 8, "cohesive_energy_eV_per_atom": 4.93, "band_gap_eV": 3.23, "gap_is_direct": true, "least_direct_gap_eV": 3.23, "density_g_per_cm3": 3.41, "volume_Å3_per_atom": 13.12, "magnetic_order": "none", "dimensions_of_bonding": 3, "is_polar": false, "nearest_neighbours_Å": {"O–H": 0.97, "V–O": 1.62, "Mo–O": 1.71, "K–O": 2.61}, "neighbours": {"K1": "8 O (2 at 2.61, 4 at 2.70 and 2 at 2.94 Å) [KO₈ cube; 2 more O at 3.46 Å]", "K2": "12 O at 2.85 to 3.45 Å [distorted KO₁₂ icosahedron]", "K3": "9 O at 2.81 to 3.09 Å [1 more O at 3.63 Å]", "V": "6 O (5 at 1.62 to 2.03 and 1 at 2.48 Å) [VO₆ octahedron, uneven bonds, angles 78 to 103°]", "Mo1": "6 O (4 at 1.71 to 1.91, 1 at 2.18 and 1 at 2.51 Å) [MoO₆ octahedron, uneven bonds, angles 71 to 105°]", "Mo2": "6 O (4 at 1.72 to 1.93 and 2 at 2.27 to 2.38 Å) [MoO₆ octahedron, uneven bonds, angles 73 to 106°]", "O1": "2 V at 2.03 and 2.48 Å and 3 Mo (2 at 2.27 and 1 at 2.51 Å)", "O2": "1 V at 1.62 Å and 3 K (1 at 2.61 and 2 at 2.93 Å)", "O3": "1 Mo at 1.74 Å and 4 K (1 at 2.94, 2 at 3.02 and 1 at 3.27 Å)", "O4": "1 V at 1.73 Å and 1 Mo at 2.18 Å (V–O–Mo 123°)", "O5": "1 Mo at 1.71 Å and 1 K at 3.08 Å", "O6": "1 Mo at 1.72 Å and 3 K (1 at 2.70, 1 at 2.85 and 1 at 3.05 Å)", "O7": "1 Mo at 1.72 Å and 2 K at 2.85 Å", "O8": "1 V at 1.91 Å, 2 Mo at 1.93 and 2.38 Å and 1 K at 3.09 Å", "O9": "2 H at 0.97 and 0.98 Å (105° apart) and 3 K (2 at 2.81 and 1 at 3.45 Å, the nearest two 89° apart)", "O10": "2 Mo at 1.91 Å (118° apart) and 1 K at 2.95 Å", "H1": "1 O at 0.97 Å, facing 1 O at 2.21 Å (O–H···O 141°)", "H2": "1 O at 0.98 Å, facing 1 O at 1.80 Å (O–H···O 170°)"}, "shortest_distances_of_other_pairs_Å": {"V–Mo": 3.1, "Mo–Mo": 3.28, "V–V": 3.52, "K–K": 3.54, "K–Mo": 3.62, "K–V": 3.76}, "lowest_mixture_of_other_formulas": [{"formula": "K2Mo2O7", "space_group": "P-1", "share_of_atoms": 0.381, "formation_energy_eV_per_atom": -2.25, "structure_is_from": "the Materials Project"}, {"formula": "H2O", "space_group": "Cmc2_1", "share_of_atoms": 0.231, "formation_energy_eV_per_atom": -1.045, "structure_is_from": "the Materials Project"}, {"formula": "K2Mo4O13", "space_group": "Pbca", "share_of_atoms": 0.219, "formation_energy_eV_per_atom": -2.191, "structure_is_from": "the Materials Project"}, {"formula": "K3V5O14", "space_group": "P31m", "share_of_atoms": 0.169, "formation_energy_eV_per_atom": -2.544, "structure_is_from": "the Materials Project"}], "energy_above_that_mixture_meV_per_atom": 8}, "measured": ["Measured at an unlisted temperature: a = 14.717 Å, b = 12.813 Å, c = 9.251 Å and β = 128.73° (Strukan et al., Acta Crystallographica E, 2002; COD 2201255). The relaxed volume is 0.3% larger. In the measured cell, the relaxed fractional coordinates put every atom but H within 0.08 Å of its measured place, and every H within 0.13 Å. A measured place of H is often rough, above all where it was found with X-rays, which hardly see H and put it too near the atom that it is bonded to.", "Measured: volume 13.09 Å³/atom (293 K, diffraction)."], "structure": {"cell": {"a": 14.711, "b": 12.765, "c": 9.295, "beta": 128.56}, "sites": [["K", "2a", 0, 0, 0], ["K", "2d", 0, 0.5, 0.5], ["K", "8j", 0.2143, 0.1943, 0.2712], ["V", "4i", 0.117, 0, 0.4932], ["Mo", "4i", 0.2715, 0, 0.9636], ["Mo", "8j", 0.066, 0.1763, 0.7275], ["O", "4i", 0.059, 0, 0.693], ["O", "4i", 0.1518, 0, 0.3591], ["O", "4i", 0.2359, 0, 0.11], ["O", "4i", 0.2507, 0, 0.7098], ["O", "4i", 0.4201, 0, 0.1048], ["O", "8j", 0.0386, 0.1754, 0.8826], ["O", "8j", 0.0796, 0.306, 0.6946], ["O", "8j", 0.0871, 0.1451, 0.4971], ["O", "8j", 0.1321, 0.3637, 0.3553], ["O", "8j", 0.2272, 0.1418, 0.883], ["H", "8j", 0.0491, 0.3741, 0.2664], ["H", "8j", 0.1655, 0.4156, 0.323]], "relaxed_in": "r²SCAN", "before_relaxation": {"source": "a measured one from the Crystallography Open Database", "space_group": "C2/m", "cell": {"a": 14.717, "b": 12.813, "c": 9.251, "beta": 128.73}, "sites": [["K", "2a", 0, 0, 0], ["K", "2d", 0, 0.5, 0.5], ["K", "8j", 0.2128, 0.1963, 0.2679], ["V", "4i", 0.1187, 0, 0.5015], ["Mo", "4i", 0.2696, 0, 0.9655], ["Mo", "8j", 0.0678, 0.1756, 0.7265], ["O", "4i", 0.0644, 0, 0.6947], ["O", "4i", 0.149, 0, 0.36], ["O", "4i", 0.2358, 0, 0.1151], ["O", "4i", 0.2553, 0, 0.7146], ["O", "4i", 0.4183, 0, 0.1071], ["O", "8j", 0.0369, 0.1725, 0.8781], ["O", "8j", 0.0788, 0.3058, 0.6953], ["O", "8j", 0.0881, 0.1456, 0.5024], ["O", "8j", 0.1321, 0.3631, 0.3597], ["O", "8j", 0.23, 0.1429, 0.8877], ["H", "8j", 0.044, 0.37, 0.268], ["H", "8j", 0.155, 0.416, 0.317]]}}, "notes_on_the_results": {"notes": ["DFT reaches this structure both by itself and after a learned potential has taken the relaxation's first steps. No distortion of lower symmetry was looked for, except any that an order of spins or orbitals brings, so the crystal may be unstable against one.", "Through its 6 O, V shares edges with 1 V and 5 Mo, and a corner with 1 Mo. Through its 6 O, Mo1 shares edges with 1 V and 2 Mo, and a corner with 1 V. Through its 6 O, Mo2 shares edges with 2 V and 2 Mo, and a corner with 1 Mo (Mo–O–Mo 166°). That count leaves out K.", "The relaxed crystal is itself among the listed phases, one from the Materials Project, and the Materials Project or the COD lists a sample in its space group.", "No moments survive from a start with parallel spins.", "The band gap is direct, at Γ."]}, "run_times": {"relaxation_and_ground_state": ["The learned potential PET-OMat, first guess at the structure, which DFT may not use (52 atoms): 14 s on 4 vCPUs (AMD EPYC).", "r²SCAN single point, 3 runs (52 atoms): from 21 s (18 k-points, spin-polarised) to 25 s (60 k-points) on 16 vCPUs (AMD EPYC), summing to 67 s.", "r²SCAN relaxation, 2 runs (52 atoms): 19 s (12 k-points, 9 steps) and 27 s (18 k-points, 10 steps) on 16 vCPUs (AMD EPYC).", "r²SCAN single point with band energies, 2 runs (52 atoms, 18 k-points): 10 s (bands at 5 k-points) and 35 s (bands at 59 k-points) on 16 vCPUs (AMD EPYC).", "Together these used 43 vCPU-minutes."]}}